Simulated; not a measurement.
{"material": "amorphous SiO₂/largely crystalline HfO₂ with an oxide layer of U", "family": "dipole layers between amorphous silica and largely crystalline hafnia", "design": {"dopant": "U", "codopant": null, "share": 50}, "added_cations_1e14_per_cm2": {"U": 7.26}, "method": "Learned potentials made this structure. NEP89 quenched the two films, and PET-MAD relaxed them, and then, with every mass set to 25 u, melted the middle of the stack at 5000 K, held it at 3200 K for 4.5 ps, cooled it to 1400 K in 9 ps and then to 100 K, and relaxed it. r²SCAN at 500 eV (PAW, Γ point, dipole correction) then relaxed it for up to 12 steps, towards 0.12 eV/Å. Atoms tagged 0 stayed where the potentials put them, and those tagged 2 moved as one body. The undoped stacks' and crystalline oxides' values were calculated beforehand in the DFT code, with the same PAW files. A threshold shift is the vacuum step of a blank, which is the same stack with a layer of HfO₂, less this stack's.", "check_against_measurements": "This method missed its check: for six elements, differences between mean shifts were 0.32 V off, where 0.25 was allowed and predicting no change gives 0.44. That supports a large change's direction, and not its size. The other quantities are unchecked. No measured shift was compared for U.", "limits": "There is no silicon channel, gate metal or fixed charge, and the layer was put at the interface by hand. The potentials have no explicit long-range electrostatics. PET-MAD's energies favour large dipoles more than r²SCAN's do, so it probably exaggerates differences between layers. The slab's free faces can set its gap. The melt's height is fixed by an assumed volume for each oxide, which the added thickness mostly repeats.", "note": "This is one small glass. Its step scatters from glass to glass by 0.6 to 1.2 V, depending on the layer, so only the mean of many is a prediction. A state's shares are as the DFT code divides it among the atoms, and another division would give other shares.", "zero_of_the_shifts": "The blank only adds HfO₂ to HfO₂, which should shift nothing, yet its vacuum step lies 0.26 ± 0.05 V from that of the stack with no layer, for an unknown cause. So the zero of these shifts is unsure by about that much, and those from the blank were mostly more negative than the measured ones.", "threshold_shift_of_all_cells_V": {"mean": -0.264, "standard_error": 0.067, "cells": 119, "mean_from_the_stack_with_no_layer": -0.005}, "r2SCAN": {"vacuum_step_hafnia_less_silica_eV": -1.457, "slab_gap_eV": 2.121, "highest_filled_state_shares": {"Si": 0.0, "O": 0.86, "Hf": 0.04, "U": 0.11}, "lowest_empty_state_shares": {"Si": 0.0, "O": 0.15, "Hf": 0.01, "U": 0.84}, "threshold_shift_V": 0.084, "largest_force_left_eV_per_angstrom": 2.381, "dopants": {"U": {"effective_coordination_number": 4.41, "oxygen_bond_angstrom": 1.991, "share_of_its_oxygens_on_Si": 0.2, "share_of_its_oxygens_on_Hf": 0.46}}, "Si_O_Si_bridges": 44, "oxygens_on_one_Si": 8, "O_O_bonds": 0}, "structure_from_the_learned_potentials": {"cell_angstrom": [10.5, 10.5, 30.0], "elements": "Si Si Si O Si O Si O O O O Si Si Si Si O O Si O Si Si O O Si O Si O O Si O O Si O Si O Si Si O Si Si Si O O O O O O O O Si O O O O Si O O O O O O O O O O O O O O O O O O Hf Hf O O O O O O O O O Hf O O O O O O O O Hf O O O Hf O Hf O O Hf O Hf Hf Hf O O O Hf O O Hf Hf O O Hf O O Hf Hf O O O Hf Hf O O Hf Hf O Hf O O O O Hf Hf O O Hf O O O O O O U O O O U U O O O O U O O O O O O O U O U U O O O O U O", "tags": "10111100011101110101110110100110100001000111000001010100100100000101011121111211211122212221211122121122112222222211222211212111121121211212122111111111111111111111111111111111", "positions_angstrom": [[1.669, 10.149, 10.285], [4.583, 10.281, 6.0], [4.532, 6.304, 10.377], [9.267, 10.265, 12.13], [5.979, 6.346, 12.91], [8.501, 4.02, 9.907], [7.96, 3.932, 8.385], [3.571, 0.845, 5.242], [2.392, 4.998, 7.504], [9.225, 2.449, 11.747], [5.741, 6.959, 9.504], [8.896, 6.791, 11.828], [2.43, 1.911, 5.758], [9.628, 9.276, 13.412], [4.742, 3.144, 10.303], [2.875, 0.444, 9.527], [4.439, 0.126, 7.602], [1.981, 3.355, 11.768], [9.932, 1.533, 7.258], [9.639, 3.907, 11.062], [9.626, 0.955, 11.12], [3.116, 6.557, 9.645], [4.771, 2.489, 8.78], [1.701, 3.689, 14.115], [4.846, 4.737, 10.242], [3.667, 1.329, 8.404], [0.599, 9.58, 14.034], [2.744, 3.464, 5.33], [8.448, 7.494, 6.556], [7.304, 6.78, 12.095], [2.317, 4.584, 12.844], [3.612, 7.319, 6.287], [1.786, 7.123, 13.486], [7.721, 10.218, 5.818], [0.664, 5.128, 5.638], [2.115, 6.365, 8.335], [6.062, 6.389, 8.025], [0.318, 4.098, 14.782], [2.249, 4.91, 5.879], [8.604, 1.15, 8.111], [9.87, 1.815, 5.654], [3.243, 2.858, 10.906], [0.683, 9.108, 9.432], [9.202, 7.439, 10.372], [9.361, 3.34, 5.317], [0.924, 1.578, 5.189], [7.606, 2.42, 7.927], [9.434, 7.773, 7.834], [8.337, 8.736, 5.516], [10.261, 7.768, 9.204], [4.711, 6.505, 7.165], [5.874, 4.699, 12.836], [7.852, 10.403, 7.431], [2.382, 8.716, 15.897], [9.651, 4.77, 6.06], [9.295, 4.494, 7.633], [0.682, 6.442, 9.03], [6.132, 10.405, 5.473], [3.072, 6.178, 5.23], [9.446, 5.254, 11.93], [4.128, 8.732, 5.7], [7.008, 7.414, 7.25], [8.808, 6.131, 5.726], [6.715, 4.896, 8.015], [2.352, 7.602, 7.296], [8.891, 6.363, 15.572], [8.712, 0.802, 5.075], [2.764, 3.457, 15.345], [2.51, 1.845, 7.386], [8.875, 0.847, 9.673], [4.685, 6.822, 11.942], [0.736, 3.743, 10.771], [8.422, 1.547, 24.852], [3.02, 6.74, 20.797], [8.246, 10.394, 20.71], [1.742, 4.986, 21.008], [1.783, 1.515, 20.812], [8.392, 3.297, 22.898], [6.704, 3.264, 19.22], [9.601, 3.226, 19.416], [0.737, 8.533, 24.925], [1.625, 6.701, 19.213], [4.481, 10.36, 19.326], [4.24, 4.918, 17.526], [4.546, 5.035, 23.382], [8.425, 8.539, 24.861], [8.389, 10.286, 22.906], [1.83, 10.031, 19.027], [5.666, 3.288, 23.085], [3.176, 1.539, 24.864], [8.395, 6.797, 22.896], [4.139, 9.698, 13.701], [0.422, 6.791, 23.096], [2.899, 3.313, 20.816], [4.298, 1.518, 21.279], [9.505, 5.048, 21.235], [3.177, 8.53, 24.852], [7.136, 6.788, 24.478], [4.196, 8.564, 21.299], [9.802, 5.043, 23.383], [6.005, 2.552, 11.1], [7.012, 8.48, 20.404], [7.13, 3.292, 24.478], [3.143, 6.768, 22.904], [8.202, 6.778, 20.822], [3.069, 10.224, 20.766], [9.802, 8.538, 23.395], [3.136, 10.292, 22.907], [3.137, 3.279, 22.898], [3.175, 5.026, 24.858], [9.802, 1.54, 23.39], [0.735, 1.541, 24.92], [0.732, 5.041, 24.916], [7.133, 10.29, 24.486], [5.633, 1.56, 19.647], [9.442, 8.594, 21.243], [0.414, 3.29, 23.099], [1.887, 10.286, 24.495], [5.986, 8.536, 24.91], [0.415, 10.288, 23.112], [8.091, 3.357, 20.761], [5.478, 5.044, 19.139], [5.981, 5.039, 24.907], [6.638, 6.612, 18.327], [8.422, 5.047, 24.849], [0.269, 5.036, 19.47], [7.105, 6.82, 16.164], [4.173, 3.075, 19.239], [9.723, 10.38, 19.297], [1.885, 6.782, 24.489], [0.337, 1.607, 19.449], [5.723, 2.928, 15.136], [4.545, 1.54, 23.388], [1.036, 1.402, 17.402], [5.983, 1.545, 24.911], [9.547, 1.497, 21.23], [4.299, 4.945, 21.129], [4.553, 8.534, 23.385], [3.02, 3.466, 17.442], [5.661, 10.289, 23.101], [8.589, 2.328, 16.314], [1.886, 3.286, 24.487], [5.668, 6.785, 23.087], [4.698, 1.792, 13.181], [0.307, 8.543, 17.517], [7.372, 8.676, 16.999], [10.373, 4.815, 17.476], [7.002, 5.208, 20.728], [5.767, 8.585, 18.745], [2.49, 0.667, 15.035], [7.023, 0.162, 18.962], [1.694, 8.504, 21.049], [1.481, 10.196, 16.551], [6.766, 2.919, 13.117], [0.709, 0.868, 10.793], [3.942, 1.724, 17.004], [7.472, 1.334, 13.751], [1.549, 2.394, 13.054], [4.301, 1.63, 15.018], [5.981, 6.847, 14.44], [4.708, 8.539, 17.293], [9.519, 6.755, 19.331], [8.388, 9.416, 14.44], [9.63, 7.74, 12.88], [1.663, 3.433, 19.002], [8.117, 4.04, 14.113], [7.917, 0.188, 16.09], [4.468, 6.846, 19.454], [0.437, 8.463, 19.419], [9.058, 4.311, 15.978], [7.019, 1.553, 21.12], [6.073, 0.337, 15.941], [7.237, 4.848, 16.702], [2.286, 9.298, 11.506], [2.682, 8.64, 13.501], [9.733, 10.492, 16.344]]}, "structure_after_r2SCAN": {"cell_angstrom": [10.5, 10.5, 30.0], "elements": "Si Si Si O Si O Si O O O O Si Si Si Si O O Si O Si Si O O Si O Si O O Si O O Si O Si O Si Si O Si Si Si O O O O O O O O Si O O O O Si O O O O O O O O O O O O O O O O O O Hf Hf O O O O O O O O O Hf O O O O O O O O Hf O O O Hf O Hf O O Hf O Hf Hf Hf O O O Hf O O Hf Hf O O Hf O O Hf Hf O O O Hf Hf O O Hf Hf O Hf O O O O Hf Hf O O Hf O O O O O O U O O O U U O O O O U O O O O O O O U O U U O O O O U O", "tags": "10111100011101110101110110100110100001000111000001010100100100000101011121111211211122212221211122121122112222222211222211212111121121211212122111111111111111111111111111111111", "positions_angstrom": [[1.662, 10.16, 10.29], [4.583, 10.281, 6.0], [4.511, 6.312, 10.33], [9.246, 10.331, 12.186], [5.932, 6.343, 12.83], [8.463, 4.056, 9.917], [7.96, 3.932, 8.385], [3.571, 0.845, 5.242], [2.392, 4.998, 7.504], [9.185, 2.478, 11.74], [5.741, 6.961, 9.504], [8.86, 6.847, 11.836], [2.43, 1.911, 5.758], [9.583, 9.343, 13.456], [4.665, 3.158, 10.267], [2.864, 0.446, 9.525], [4.439, 0.126, 7.602], [1.915, 3.364, 11.73], [9.932, 1.533, 7.258], [9.597, 3.95, 11.065], [9.617, 0.978, 11.126], [3.097, 6.587, 9.639], [4.771, 2.489, 8.78], [1.725, 3.698, 14.074], [4.798, 4.744, 10.228], [3.667, 1.329, 8.404], [0.608, 9.557, 14.037], [2.744, 3.464, 5.33], [8.448, 7.494, 6.556], [7.255, 6.82, 12.059], [2.33, 4.578, 12.793], [3.612, 7.319, 6.287], [1.773, 7.115, 13.331], [7.721, 10.218, 5.818], [0.664, 5.128, 5.638], [2.115, 6.365, 8.335], [6.062, 6.389, 8.025], [0.464, 4.231, 14.91], [2.249, 4.91, 5.879], [8.604, 1.15, 8.111], [9.87, 1.815, 5.654], [3.178, 2.858, 10.872], [0.683, 9.11, 9.451], [9.208, 7.46, 10.384], [9.361, 3.34, 5.317], [0.924, 1.578, 5.189], [7.606, 2.42, 7.927], [9.434, 7.773, 7.834], [8.337, 8.736, 5.516], [10.261, 7.774, 9.204], [4.711, 6.505, 7.165], [5.937, 4.7, 12.828], [7.852, 10.403, 7.431], [2.412, 8.77, 15.825], [9.651, 4.77, 6.06], [9.295, 4.494, 7.633], [0.681, 6.448, 9.032], [6.132, 10.405, 5.473], [3.072, 6.178, 5.23], [9.397, 5.296, 11.944], [4.128, 8.732, 5.7], [7.008, 7.414, 7.25], [8.808, 6.131, 5.726], [6.715, 4.896, 8.015], [2.352, 7.602, 7.296], [8.526, 6.496, 15.228], [8.712, 0.802, 5.075], [2.883, 3.366, 15.182], [2.51, 1.845, 7.386], [8.868, 0.851, 9.681], [4.618, 6.821, 11.905], [0.681, 3.784, 10.737], [7.921, 1.646, 24.55], [2.544, 6.877, 20.517], [7.846, 10.549, 20.41], [1.257, 5.137, 20.861], [1.326, 1.628, 20.407], [7.891, 3.397, 22.595], [6.28, 3.357, 18.912], [9.246, 3.335, 19.062], [0.237, 8.632, 24.623], [1.195, 6.815, 18.951], [4.06, 10.327, 18.986], [3.934, 4.969, 17.35], [4.046, 5.134, 23.08], [7.925, 8.638, 24.559], [7.888, 10.385, 22.603], [1.382, 10.074, 18.674], [5.166, 3.388, 22.783], [2.676, 1.639, 24.562], [7.894, 6.896, 22.594], [4.236, 9.609, 13.585], [-0.079, 6.891, 22.794], [2.384, 3.431, 20.568], [3.836, 1.542, 20.943], [9.03, 5.141, 20.933], [2.677, 8.629, 24.55], [6.635, 6.887, 24.176], [3.73, 8.657, 20.989], [9.301, 5.142, 23.081], [5.961, 2.578, 11.028], [6.504, 8.655, 20.315], [6.63, 3.392, 24.176], [2.642, 6.868, 22.602], [7.67, 6.828, 20.472], [2.615, 10.33, 20.451], [9.301, 8.637, 23.092], [2.636, 10.391, 22.605], [2.637, 3.379, 22.596], [2.675, 5.125, 24.556], [9.302, 1.64, 23.088], [0.235, 1.64, 24.618], [0.232, 5.14, 24.614], [6.633, 10.389, 24.184], [5.152, 1.636, 19.226], [9.002, 8.747, 20.878], [-0.086, 3.39, 22.797], [1.386, 10.386, 24.193], [5.486, 8.635, 24.607], [-0.085, 10.387, 22.81], [7.677, 3.394, 20.44], [5.027, 5.072, 19.011], [5.48, 5.138, 24.605], [6.393, 6.716, 18.533], [7.922, 5.146, 24.546], [-0.14, 5.169, 19.322], [6.8, 6.912, 16.034], [3.76, 3.221, 19.122], [9.257, 10.58, 18.839], [1.385, 6.882, 24.186], [0.073, 1.744, 18.871], [5.84, 2.899, 15.023], [4.045, 1.639, 23.085], [1.326, 1.762, 17.326], [5.483, 1.645, 24.609], [9.076, 1.609, 20.941], [3.81, 5.1, 20.848], [4.053, 8.633, 23.083], [2.756, 3.389, 17.266], [5.161, 10.389, 22.799], [8.099, 1.935, 16.436], [1.385, 3.386, 24.184], [5.167, 6.884, 22.785], [4.652, 1.854, 13.142], [-0.121, 8.57, 17.145], [7.397, 8.681, 17.017], [9.98, 5.172, 17.243], [6.553, 5.188, 20.594], [5.353, 8.592, 18.62], [2.609, 0.703, 15.023], [6.618, 0.192, 18.615], [1.215, 8.636, 20.732], [1.18, 10.135, 16.154], [6.686, 2.826, 12.988], [0.698, 0.878, 10.807], [4.181, 1.901, 17.085], [7.285, 1.22, 13.527], [1.401, 2.44, 13.016], [4.422, 1.559, 15.05], [5.732, 6.923, 14.312], [4.863, 8.18, 16.928], [9.131, 6.886, 19.088], [8.508, 9.615, 14.658], [9.509, 7.814, 12.93], [1.294, 3.753, 18.755], [8.297, 3.887, 14.108], [7.838, 0.128, 16.452], [4.019, 6.973, 19.147], [-0.033, 8.58, 19.087], [8.979, 4.522, 15.778], [6.545, 1.619, 20.733], [5.92, 0.165, 15.884], [7.101, 5.019, 16.593], [2.293, 9.333, 11.532], [2.878, 8.469, 13.402], [10.039, 10.997, 16.212]]}, "run_times": ["melt and quench of 2 cells with the learned potential PET-MAD, 64 runs (176 atoms): 2,322 to 5,152 s each on 4 vCPUs (AMD EPYC, Intel Xeon).", "r²SCAN relaxation, 127 runs (176 atoms): 468 to 9,899 s each on 16 vCPUs (AMD EPYC, Intel Xeon).", "HSE06 single point, 4 runs (176 atoms): 691 to 1,403 s each on 16 vCPUs (AMD EPYC, Intel Xeon)."]}